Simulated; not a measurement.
{"formula": "CaMgNi4", "space_group": "F-43m", "property": "magnetic moments under pressure", "method": {"name": "r²SCAN, from cells of slightly less and more volume with the shape and atoms relaxed, at 0 K", "program": "dft", "known_error": "In our tests of r²SCAN on three strongly magnetic metals, the net moment's fall with pressure was within 12% of the measured one in two of them, but three times too small in YFe₂, and in 29 crystals whose d ln m/d ln V was 1 or more, another meta-GGA found no magnetic order in half, and typically differed by a factor of two in the rest."}, "caution": "The crystal's structure or ground state is in some doubt; see the notes after the results.", "structure": {"cell": {"a": 6.946}, "sites": [["Ca", "4a", 0, 0, 0], ["Mg", "4c", 0.25, 0.25, 0.25], ["Ni", "16e", 0.6242, 0.6242, 0.6242]], "relaxed_in": "r²SCAN", "starting_structure": "a calculated one from the Materials Project"}, "values": {"log_moment_slope_with_log_volume": 1.52, "hydrostatic_bulk_modulus_GPa": 116}, "ground_state": {"method": "r²SCAN", "program": "dft", "energy_above_hull_meV_per_atom": 7, "magnetic_order": "ferromagnetic"}, "notes_on_the_results": {"notes": ["With 2% less and more volume (steps of 0.02 in ln V), and the shape and atoms relaxed, in the same magnetic order, the pressure changes by +2.43 and −2.22 GPa, which is a bulk modulus of 116 GPa.", "The integral of the spin density's size, which is 0.30 μB per atom, changes by −3.05% when squeezed and by +3.04% when stretched, so d ln m/d ln V is 1.52. The net moment changes by −0.028 and +0.028 μB per formula unit.", "The remaining notes are on the crystal's structure and ground state.", "DFT often gives a metal weak moments that the real one lacks, so this one's may not be real."]}, "run_times": {"this_property": ["r²SCAN relaxation in a fixed cell, 3 runs (6 atoms, 1,024 k-points, spin-polarised): from 9 s (1 step) to 12 s (3 steps) on 16 vCPUs (AMD EPYC), summing to 32 s."]}}